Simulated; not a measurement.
{"series": "Guests making the same hops into vacancies of amorphous Ta₅₀Si₂₀N₃₀, in which only the guest changes", "guest": "Ru", "host": "amorphous Ta₅₀Si₂₀N₃₀", "what": "One Ru atom on a site of Ta, hopping into a vacancy of that site's element beside it. A real glass needn't diffuse by vacancies, which can close up, above all when it's warm.", "method": "Plane-wave PAW DFT in our DFT code, in neutral cells at the host's own lattice, with a Gaussian smearing of 0.1 eV and no vibrational terms. r²SCAN relaxed the atoms to about 0.025 eV/Å, and ran climbing-image elastic bands to 0.06, at the one k-point (¼, ¼, ¼) and without the program's default test that a top has only one unstable direction. Its energies are single points with a search for lower electronic states, on a shifted 2×2×2 mesh, with a smooth cutoff centred on 510 eV, and are extrapolated to no smearing. PBEsol and RPBE have the same structures, scaled to the host's volume in that functional, with no relaxation or search of their own, so a very low barrier can come out negative. They start from r²SCAN's state, or for a foreign guest from V to Ni afresh, with a moment on it.", "search": "The learned potential PET-MAD-S 1.6 tried 24 random vacancies, each with up to three of its nearest like atoms. 23 stayed open at both ends of a hop with a barrier, and each took its easiest such hop. r²SCAN ran 12 of them for the host's own atom, and these are among those that it confirmed. So they aren't a fair sample of all its sites, and probably favour that atom over a guest. A guest starts from that atom's band. The potential also relaxed three bowed paths for it, and r²SCAN ran the lowest that went another way, if that was about as low. Other neighbours' hops, and the vacancy's way back round the guest, weren't tried.", "definitions": "The substitution energy is that of exchanging a host atom for the guest, with both elements as reservoirs. It and the binding count from any lower state to which the host relaxed once its atom was put back (host_settled_by_eV). A vacancy's formation energy is against its own element too. The binding is positive where the guest makes the vacancy cheaper to form. The barrier is the path's top over its start. The activation over the host's own atom is the guest's barrier, less that atom's on the same hop and less the binding. An element's reference is its crystal, relaxed in each functional: hexagonal close-packed Ru; body-centred cubic Ta. A rate is (kT/h) exp(−barrier/kT), with that prefactor assumed, for a guest that is already at the start. It ignores the hop back, and so is no rate of diffusion. Neighbours lie within 0.45 Å of the sum of the two covalent radii. Charges and volumes are Bader's, and are null where the program warned of unstable basins at or beside the guest, and for Be, whose charges proved erratic. Moments are Hirshfeld's, and in a host that is otherwise no magnet a small one on the cell alone may be an artefact. atoms_near lists those within 3.6 Å of the guest, by their x, y and z from it in Å. band is at the one k-point, and gives each image's distance of the guest from its start in Å, and its energy in eV. Of the other bands, an unfinished one was usually stopped as too high, so its top is no saddle, and one to no well ends under 0.05 eV below its top. band's_warnings are the program's own codes. estimated_change_at_a_relaxed_volume_eV comes from the pressures and the bulk modulus, and isn't included in any value.", "lab_check": "This sort of host hasn't been checked. In metallic glasses, changes between guests in the main method's mean activation over the host's own atom missed those in measured activation energies of diffusion by 105% of their size.", "known_errors": "Sites differ, and one guest's barriers in one host scatter by a median 60% of their mean. A missed path leaves a barrier too high. Twice as many bowed paths from another seed moved 48 barriers by a mean of 0.000 eV (0.0% of their mean size). Going from the one k-point to the mesh moved 1309 barriers of voids and vacancies by a mean of 0.05 eV (5% of their mean size), and a 3×3×3 mesh then moved 16 voids' barriers by a mean of 0.02 eV (1% of their mean size). VASP's r²SCAN, on the same structures, differed from 23 barriers by a mean of 0.005 eV (0.5% of their mean size). The test of a top's order left 13 voids' barriers unchanged, 12 of them in metallic glasses. Three more, in trial cells of nitrides, gave no comparison, as the repeat found a lower start. No larger cell was tried.", "the_host": {"cells": "3 periodic cells with no surface, chosen from four or five for a low energy and no strong Bragg peak, though so small a cell can be partly ordered or demixed. Learned potentials quenched them from the melt (NEP89, under 1 GPa, at about 9, 30 and 100 K/ps), with springs to keep hot anions from pairing. The learned PET-MAD-S 1.6 annealed each briefly and kept whichever of 750 or more local disturbances, swaps of unlike atoms among them, lowered it, and r²SCAN relaxed it to about zero stress. Such a glass can still settle further, and a deposited film can be more porous, less pure or crystalline.", "atoms_in_a_cell": {"N": 33, "Si": 22, "Ta": 55}, "in_r²SCAN_without_spin": {"density_g_cm3": 12.28, "one_cell's_rough_bulk_modulus_GPa": 220, "states_at_the_Fermi_level_per_eV_and_atom": 0.37, "mean_Bader_charges_e": {"N": -1.72, "Si": -0.85, "Ta": 1.37}}}, "over_the_hops": {"on_Ta_sites": {"substitution_energy_eV": {"count": 4, "mean": {"r²SCAN": 0.84, "PBEsol": 0.95, "RPBE": 0.73}, "r²SCAN's_range": [0.5, 1.08], "r²SCAN's_standard_error": 0.12, "methods'_agreement_beyond_0.05_eV": {"on_each_member's_sign": {"agree": 4, "disagree": 0}, "on_each_pair's_order": {"agree": 4, "disagree": 0, "too_close_to_tell": 2}}}, "binding_to_the_vacancy_eV": {"count": 3, "mean": {"r²SCAN": -0.07, "PBEsol": -0.16, "RPBE": -0.08}, "r²SCAN's_range": [-0.35, 0.11], "r²SCAN's_standard_error": 0.14, "methods'_agreement_beyond_0.05_eV": {"on_each_member's_sign": {"agree": 2, "disagree": 0, "too_close_to_tell": 1}, "on_each_pair's_order": {"agree": 3, "disagree": 0}}}, "barrier_eV": {"count": 3, "mean": {"r²SCAN": 1.35, "PBEsol": 1.39, "RPBE": 1.25}, "r²SCAN's_range": [0.74, 2.2], "r²SCAN's_standard_error": 0.44, "methods'_agreement_beyond_0.05_eV": {"on_each_member's_sign": {"agree": 3, "disagree": 0}, "on_each_pair's_order": {"agree": 3, "disagree": 0}}}, "activation_over_the_host's_own_atom_eV": {"count": 3, "mean": {"r²SCAN": -0.33, "PBEsol": -0.2, "RPBE": -0.28}, "r²SCAN's_range": [-1.19, 0.49], "r²SCAN's_standard_error": 0.49, "methods'_agreement_beyond_0.05_eV": {"on_each_member's_sign": {"agree": 3, "disagree": 0}, "on_each_pair's_order": {"agree": 3, "disagree": 0}}}}}, "hops": [{"hop": 1, "cell": 1, "between_sites_of": "Ta", "no_barrier": "Beside this guest, a host atom (Si) moved into the vacancy, so the guest doesn't make this hop.", "no_binding": "The vacancy didn't stay open beside this guest.", "substitution_energy_eV": {"r²SCAN": 1.08, "PBEsol": 1.05, "RPBE": 0.93}, "barrier_of_the_host's_own_atom_eV": {"r²SCAN": 1.83, "PBEsol": 1.65, "RPBE": 1.61}, "vacancy's_formation_energy_with_no_guest_eV": {"r²SCAN": 1.97, "PBEsol": 2.22, "RPBE": 1.62}, "in_r²SCAN": {"with_no_vacancy": {"distance_from_the_site_Å": 0.3, "neighbours": {"N": {"count": 2, "shortest_Å": 2.13, "mean_Å": 2.29}, "Si": {"count": 3, "shortest_Å": 2.38, "mean_Å": 2.49}, "Ta": {"count": 6, "shortest_Å": 2.81, "mean_Å": 3.08}}, "charge_e": -0.47, "volume_Å³": 17.9, "moment_μB": 0.0}, "at_the_start": {"neighbours": {"N": {"count": 1, "shortest_Å": 2.05, "mean_Å": 2.05}, "Si": {"count": 3, "shortest_Å": 2.29, "mean_Å": 2.45}, "Ta": {"count": 6, "shortest_Å": 2.9, "mean_Å": 3.2}}, "charge_e": -0.6, "volume_Å³": 19.2, "moment_μB": 0.0, "atoms_near": "N -1.28 1.23 -1.03; Si -1.49 -1.56 0.77; Si 0.06 -0.55 2.45; Si 0.30 -0.73 -2.42; Ta -1.74 2.17 0.83; Ta 1.15 -2.71 -0.14; N 1.90 2.07 1.02; Ta -2.94 0.10 -0.73; Si 3.07 -0.88 0.44; Ta -0.24 2.72 -1.95; Ta 0.57 2.08 2.66; N -2.37 -1.28 -2.13; Ta 3.15 1.57 -0.53"}}}, {"hop": 2, "cell": 1, "between_sites_of": "Ta", "barrier_eV": {"r²SCAN": 1.1, "RPBE": 0.99}, "end_over_start_eV": {"r²SCAN": 0.47, "PBEsol": 0.58, "RPBE": 0.38}, "substitution_energy_eV": {"r²SCAN": 0.9, "PBEsol": 0.99, "RPBE": 0.82}, "binding_to_the_vacancy_eV": {"r²SCAN": 0.11, "PBEsol": 0.08, "RPBE": 0.11}, "activation_over_the_host's_own_atom_eV": {"r²SCAN": -1.19, "PBEsol": -1.04, "RPBE": -1.08}, "barrier_of_the_host's_own_atom_eV": {"r²SCAN": 2.17, "PBEsol": 2.18, "RPBE": 1.96}, "vacancy's_formation_energy_with_no_guest_eV": {"r²SCAN": 1.05, "PBEsol": 1.35, "RPBE": 0.87}, "log10_of_the_hop's_rate_per_s": {"100 °C": {"r²SCAN": -2.0, "PBEsol": -3.4, "RPBE": -0.4, "spread": 3.0}, "400 °C": {"r²SCAN": 4.9, "PBEsol": 4.1, "RPBE": 5.8, "spread": 1.7}}, "in_r²SCAN": {"with_no_vacancy": {"distance_from_the_site_Å": 0.2, "neighbours": {"N": {"count": 2, "shortest_Å": 2.12, "mean_Å": 2.22}, "Si": {"count": 3, "shortest_Å": 2.45, "mean_Å": 2.54}, "Ta": {"count": 7, "shortest_Å": 2.93, "mean_Å": 3.17}}, "charge_e": -0.29, "volume_Å³": 17.7, "moment_μB": 0.0}, "at_the_start": {"neighbours": {"N": {"count": 2, "shortest_Å": 2.12, "mean_Å": 2.23}, "Si": {"count": 3, "shortest_Å": 2.42, "mean_Å": 2.57}, "Ta": {"count": 6, "shortest_Å": 2.91, "mean_Å": 3.16}}, "charge_e": -0.25, "volume_Å³": 18.5, "moment_μB": 0.0}, "at_the_top": {"neighbours": {"N": {"count": 1, "shortest_Å": 2.18, "mean_Å": 2.18}, "Si": {"count": 4, "shortest_Å": 2.24, "mean_Å": 2.47}, "Ta": {"count": 3, "shortest_Å": 2.62, "mean_Å": 3.23}}, "charge_e": -0.77, "volume_Å³": 21.4, "moment_μB": 0.0, "atoms_near": "N 0.84 1.30 -1.54; Si -1.29 -1.48 1.08; Si 0.70 0.92 1.97; Si -2.20 1.16 -0.54; Ta 0.07 2.62 -0.03; Si 0.06 -2.68 -0.89; N 2.47 -1.90 1.54; Ta 1.36 0.21 -3.26; Ta 0.93 -1.71 2.96"}, "moving_most_across_the_top": "the guest", "at_the_end": {"neighbours": {"Si": {"count": 4, "shortest_Å": 2.33, "mean_Å": 2.43}, "Ta": {"count": 6, "shortest_Å": 2.68, "mean_Å": 3.25}}, "charge_e": -0.77, "volume_Å³": 19.3, "moment_μB": 0.0}, "jump_Å": 3.04, "neighbours_left_behind": 7, "other_atoms_that_moved_over_1_Å": [], "band": [[0.0, 0.0], [0.3, 0.16], [0.9, 1.11], [2.0, 0.98], [2.1, 0.82], [3.0, 0.36], [3.0, 0.53]], "band's_warnings": ["neb_end_point"], "moved_with_spin": false, "rise_in_the_cell's_pressure_from_start_to_top_GPa": 0.99, "estimated_change_at_a_relaxed_volume_eV": {"barrier": 0.01}}}, {"hop": 3, "cell": 2, "between_sites_of": "Ta", "barrier_eV": {"r²SCAN": 0.74, "PBEsol": 0.75, "RPBE": 0.74}, "end_over_start_eV": {"r²SCAN": 0.2, "PBEsol": 0.24, "RPBE": 0.15}, "substitution_energy_eV": {"r²SCAN": 0.87, "PBEsol": 1.03, "RPBE": 0.79}, "binding_to_the_vacancy_eV": {"r²SCAN": -0.35, "PBEsol": -0.43, "RPBE": -0.33}, "activation_over_the_host's_own_atom_eV": {"r²SCAN": -0.3, "PBEsol": -0.29, "RPBE": -0.23}, "barrier_of_the_host's_own_atom_eV": {"r²SCAN": 1.39, "PBEsol": 1.46, "RPBE": 1.3}, "vacancy's_formation_energy_with_no_guest_eV": {"r²SCAN": 1.2, "PBEsol": 1.54, "RPBE": 0.99}, "log10_of_the_hop's_rate_per_s": {"100 °C": {"r²SCAN": 2.9, "PBEsol": 2.8, "RPBE": 2.8, "spread": 0.1}, "400 °C": {"r²SCAN": 7.6, "PBEsol": 7.6, "RPBE": 7.6, "spread": 0.0}}, "in_r²SCAN": {"with_no_vacancy": {"distance_from_the_site_Å": 0.5, "neighbours": {"N": {"count": 2, "shortest_Å": 2.01, "mean_Å": 2.27}, "Si": {"count": 3, "shortest_Å": 2.38, "mean_Å": 2.52}, "Ta": {"count": 8, "shortest_Å": 2.61, "mean_Å": 3.13}}, "charge_e": -0.26, "volume_Å³": 16.3, "moment_μB": 0.0}, "at_the_start": {"neighbours": {"N": {"count": 2, "shortest_Å": 2.08, "mean_Å": 2.11}, "Si": {"count": 3, "shortest_Å": 2.38, "mean_Å": 2.45}, "Ta": {"count": 5, "shortest_Å": 2.77, "mean_Å": 3.27}}, "charge_e": -0.04, "volume_Å³": 18.0, "moment_μB": 0.0}, "at_the_top": {"neighbours": {"N": {"count": 2, "shortest_Å": 2.0, "mean_Å": 2.2}, "Si": {"count": 3, "shortest_Å": 2.24, "mean_Å": 2.52}, "Ta": {"count": 4, "shortest_Å": 2.84, "mean_Å": 3.17}}, "charge_e": -0.31, "volume_Å³": 19.4, "moment_μB": 0.0, "atoms_near": "N 1.09 -0.98 -1.36; Si 1.23 0.52 1.81; N -0.62 2.25 0.52; Si 0.21 -1.74 1.73; Ta -2.44 1.46 0.06; Si -1.43 0.41 -2.43; Ta 1.75 -2.59 -0.28; Ta -1.02 1.54 2.79; Ta -0.26 -2.01 -2.68; N -1.82 -2.59 -1.37; Si 0.16 2.18 -2.75; N 3.03 1.15 -1.39; N -3.55 -0.51 0.10"}, "moving_most_across_the_top": "the guest", "at_the_end": {"neighbours": {"N": {"count": 1, "shortest_Å": 2.01, "mean_Å": 2.01}, "Si": {"count": 3, "shortest_Å": 2.27, "mean_Å": 2.53}, "Ta": {"count": 6, "shortest_Å": 2.94, "mean_Å": 3.28}}, "charge_e": -0.55, "volume_Å³": 20.1, "moment_μB": 0.0}, "jump_Å": 1.74, "neighbours_left_behind": 5, "other_atoms_that_moved_over_1_Å": [], "band": [[0.0, 0.0], [0.1, 0.03], [0.2, 0.16], [0.6, 0.7], [1.1, 0.84], [1.5, 0.49], [1.7, 0.32]], "moved_with_spin": false, "rise_in_the_cell's_pressure_from_start_to_top_GPa": -0.26, "estimated_change_at_a_relaxed_volume_eV": {"barrier": 0.0}}}, {"hop": 4, "cell": 3, "between_sites_of": "Ta", "barrier_eV": {"r²SCAN": 2.2, "PBEsol": 2.21, "RPBE": 2.03}, "end_over_start_eV": {"r²SCAN": 0.15, "PBEsol": 0.08, "RPBE": 0.16}, "substitution_energy_eV": {"r²SCAN": 0.5, "PBEsol": 0.72, "RPBE": 0.38}, "binding_to_the_vacancy_eV": {"r²SCAN": 0.03, "PBEsol": -0.12, "RPBE": -0.01}, "activation_over_the_host's_own_atom_eV": {"r²SCAN": 0.49, "PBEsol": 0.72, "RPBE": 0.48}, "barrier_of_the_host's_own_atom_eV": {"r²SCAN": 1.68, "PBEsol": 1.61, "RPBE": 1.57}, "log10_of_the_hop's_rate_per_s": {"100 °C": {"r²SCAN": -16.8, "PBEsol": -16.9, "RPBE": -14.6, "spread": 2.3}, "400 °C": {"r²SCAN": -3.3, "PBEsol": -3.4, "RPBE": -2.1, "spread": 1.3}}, "in_r²SCAN": {"with_no_vacancy": {"distance_from_the_site_Å": 0.7, "neighbours": {"N": {"count": 1, "shortest_Å": 2.08, "mean_Å": 2.08}, "Si": {"count": 4, "shortest_Å": 2.45, "mean_Å": 2.59}, "Ta": {"count": 7, "shortest_Å": 2.59, "mean_Å": 3.07}}, "charge_e": -0.61, "volume_Å³": 17.7, "moment_μB": 0.0}, "at_the_start": {"neighbours": {"N": {"count": 1, "shortest_Å": 2.26, "mean_Å": 2.26}, "Si": {"count": 4, "shortest_Å": 2.39, "mean_Å": 2.5}, "Ta": {"count": 6, "shortest_Å": 2.8, "mean_Å": 3.19}}, "charge_e": -0.61, "volume_Å³": 19.8, "moment_μB": 0.0, "atoms_near": "N 0.91 0.86 -1.89; Si -0.54 -2.25 0.60; Si -2.29 -0.77 -0.01; Si 1.46 0.33 2.03; Si -1.57 0.05 -2.14; Ta 2.03 -1.84 0.55; Ta -1.46 0.81 2.71; Ta -0.66 -2.47 -1.90; Ta -0.34 2.43 -2.10; Ta 2.80 0.37 -1.70; N 1.76 2.81 0.27; Ta -0.06 -1.70 2.98"}, "at_the_top": {"neighbours": {"N": {"count": 1, "shortest_Å": 2.53, "mean_Å": 2.53}, "Si": {"count": 3, "shortest_Å": 2.3, "mean_Å": 2.41}, "Ta": {"count": 4, "shortest_Å": 2.61, "mean_Å": 3.15}}, "charge_e": -0.78, "volume_Å³": 20.8, "moment_μB": 0.0, "atoms_near": "Si -1.41 -1.79 -0.32; Si 0.70 -2.32 0.29; Si -0.45 -0.71 -2.35; N -0.25 1.86 1.70; Ta -0.41 0.06 2.58; Ta 0.81 1.64 -2.27; N 0.44 3.08 -0.90; N 2.20 0.28 -2.38; Si 2.73 -0.36 1.84; Si -2.53 2.13 -0.36; Ta 1.98 2.15 1.96; Ta -3.51 -0.25 -0.36; N 2.86 2.10 0.01"}, "moving_most_across_the_top": "the guest", "at_the_end": {"neighbours": {"N": {"count": 2, "shortest_Å": 2.11, "mean_Å": 2.14}, "Si": {"count": 2, "shortest_Å": 2.31, "mean_Å": 2.32}, "Ta": {"count": 7, "shortest_Å": 2.72, "mean_Å": 3.01}}, "charge_e": -0.81, "volume_Å³": 19.3, "moment_μB": 0.0}, "jump_Å": 2.88, "neighbours_left_behind": 8, "other_atoms_that_moved_over_1_Å": [], "band": [[0.0, 0.0], [0.4, 0.34], [0.8], [1.4, 2.24], [2.0, 1.1], [2.3, 0.05], [2.5, 0.78], [2.5, 0.61], [2.6, 0.6], [2.7, 0.42], [2.9, 0.16]], "band's_warnings": ["neb_end_point"], "other_bands'_tops_eV": ["2.58"], "moved_with_spin": false, "rise_in_the_cell's_pressure_from_start_to_top_GPa": 0.6, "estimated_change_at_a_relaxed_volume_eV": {"barrier": 0.0}}}], "run_times": ["r²SCAN relaxations and elastic bands in our DFT code, for a hop into a vacancy, 8 runs (109 atoms): 32 to 103 s each on one H200.", "searches for lower electronic states, and single points in r²SCAN, PBEsol and RPBE, in our DFT code, 15 runs (109 to 110 atoms): 37 to 133 s each on one H200.", "a search for paths on the learned potential PET-MAD-S 1.6, 4 runs (109 atoms): 402 to 719 s each on 4 vCPUs (AMD EPYC, Intel Xeon).", "r²SCAN relaxations in our DFT code, of a guest on the host's site, 4 runs (110 atoms): 168 to 363 s each on 8 vCPUs (AMD EPYC).", "r²SCAN relaxation of an element's crystal in our DFT code, 2 runs (1 to 2 atoms): 11 to 12 s each on 8 vCPUs (AMD EPYC).", "PBEsol relaxation of an element's crystal in our DFT code, 2 runs (1 to 2 atoms): 8 to 9 s each on 8 vCPUs (AMD EPYC).", "RPBE relaxation of an element's crystal in our DFT code, 2 runs (1 to 2 atoms): 8 to 9 s each on 8 vCPUs (AMD EPYC)."]}